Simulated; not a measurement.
{"series": "The coherent twin boundary on (1 1 1) in fcc Co, by normal strain", "what_changes": "the normal strain", "about": "These values are gathered from the members' own records, and the series may have further members that aren't given here. A pair of members is compared in the methods that have both. The methods disagree on it if two put it in opposite orders, each by more than any stated margin, and it's otherwise too close to tell if one is within that margin. Signs are counted likewise. A percentage is null where the mean size is within the margin. Agreement between methods doesn't show that they're right.", "quantities": [{"quantity": "the fault's energy, in mJ/m²", "methods_and_checks": [{"for": ["−3% of normal strain", "+3% of normal strain"], "about": "The strain lies along the normal, with the plane's lattice held. Against measured intrinsic faults in eight fcc metals, three of them from compilations, the median error was 7% (11 mJ/m²) in r²SCAN, 9% in PBEsol and 21% in RPBE. Other stackings weren't checked, nor any hcp metal but Co. The effect of strain or of carriers hasn't been checked against measurements."}, {"for": ["none"], "about": "Against measured intrinsic faults in eight fcc metals, three of them from compilations, the median error was 7% (11 mJ/m²) in r²SCAN, 9% in PBEsol and 21% in RPBE. Other stackings weren't checked, nor any hcp metal but Co."}], "members": [{"member": "−3% of normal strain"}, {"member": "none"}, {"member": "+3% of normal strain"}]}]}